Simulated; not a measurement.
{"formula": "AgCuCdSiSe4", "space_group": "I-4", "property": "piezoelectric response", "method": {"name": "r²SCAN, from the Berry phases and stresses of strained cells, the Born charges and the vibrations at Γ, at 0 K", "program": "dft", "known_error": "In our tests of r²SCAN on three crystals like wurtzite, d₃₃ was 2 to 20% from the measured one, and a soft crystal's coefficients, or those whose electrons' and atoms' parts largely cancel, can be much further off."}, "notes": ["The coefficients are the independent ones of one domain, in Voigt's notation, with x along a and y in the plane of a and b. e is for a held strain, and d for a free crystal.", "The remaining notes are on the crystal's structure and ground state.", "r²SCAN puts Cu's and Ag's filled d levels too high, so such a compound's gap is typically 0.6 to 1.1 eV too narrow, and can close."], "caution": "Some of these results are doubtful; see the notes after them.", "values": {"largest_longitudinal_e_C_per_m2": 0.21, "largest_longitudinal_d_pC_per_N": 4.1, "largest_shear_d_pC_per_N": 8.1, "size_of_hydrostatic_d_pC_per_N": 0.0, "largest_longitudinal_g_mV_m_per_N": 41.0, "largest_thickness_coupling_k2_percent": 0.5, "largest_shear_thickness_coupling_k2_percent": 1.6, "largest_clamped_film_e31f_C_per_m2": 0.22, "largest_harvesting_figure_GPa": 0.5, "e_C_per_m2": {"e14": 0.21, "e15": -0.03, "e31": -0.02, "e36": 0.13}, "d_pC_per_N": {"d14": 8.0, "d15": -1.3, "d31": -0.5, "d36": 4.8}, "elastic_constants_GPa": {"C11": 80.8, "C12": 54.7, "C13": 52.0, "C33": 72.6, "C44": 26.0, "C66": 27.1, "C16": -0.7}}, "structure": {"cell": {"a": 5.832, "c": 11.269}, "sites": [["Ag", "2a", 0, 0, 0], ["Cu", "2b", 0, 0, 0.5], ["Cd", "2c", 0, 0.5, 0.25], ["Si", "2d", 0, 0.5, 0.75], ["Se", "8g", 0.2054, 0.2622, 0.6265]], "relaxed_in": "r²SCAN", "starting_structure": "a calculated one from the Open Quantum Materials Database"}, "ground_state": {"method": "r²SCAN", "program": "dft", "energy_above_hull_meV_per_atom": 12, "magnetic_order": "none"}, "notes_on_the_results": {"notes": ["The longitudinal e is largest in size along (x, y, z) = (0.53, 0.62, 0.58), at +0.21 C/m². Of that, −0.69 comes from the electrons with the atoms held, and +0.90 from the atoms' shifts.", "A plate's most nearly longitudinal thickness vibration has a coupling k² of up to 0.5%, with the plate's normal along (x, y, z) = (0.52, 0.61, 0.60). Along it, the static permittivity with the cell held is 11.1, and the stiffness against stretching is 96 GPa. A shear thickness vibration's k² is up to 1.6%, with the normal along (x, y, z) = (0.65, 0.76, 0.00). Its motion is along (x, y, z) = (0.00, 0.00, 1.00), with an e of 0.21 C/m² in size and a stiffness at zero field of 26.0 GPa. The static permittivity along that normal is 11.6.", "In a film that its substrate holds in the plane, the transverse coefficient e₃₁,f, which is the charge on its faces for a stretch in the plane, is up to 0.22 C/m² in size, with the film's normal along (x, y, z) = (0.52, 0.60, 0.60). With that normal, e₃₁,f is −0.22 C/m² for a stretch along (x, y, z) = (−0.36, −0.48, 0.80), against −0.19 for one across that. Of the −0.22, +0.67 comes from the electrons with the atoms held, and −0.89 from the atoms' shifts. The harvesting figure e₃₁,f²/ε is up to 0.5 GPa, with the normal along (x, y, z) = (0.52, 0.60, 0.61), where the film's relative permittivity is 11.1.", "In size, the largest longitudinal d is 4.1 pC/N, along (x, y, z) = (0.52, 0.63, 0.58). The largest voltage coefficient g of a plate with electrodes on its faces, which is d over the free crystal's permittivity, both along its normal, is 41.0 mV m/N, along (x, y, z) = (0.52, 0.62, 0.60). The largest shear coefficient of any cut is 8.1 pC/N in size, with the field along (x, y, z) = (0.65, 0.76, 0.00), and the shear in a plane that contains the field. The crystal isn't polar, so an equal pressure on all sides gives no polarisation.", "The electrons' and the atoms' parts largely cancel, so e and the figures that follow from it are rough."]}, "run_times": {"this_property": ["r²SCAN DFPT Γ-point phonons, permittivity and Born charges with their ground state (8 atoms, 200 k-points, further k-points of its own for the field's response): 75 s on 16 vCPUs (AMD EPYC).", "r²SCAN single point with Berry-phase polarisation (8 atoms, 8×8×8 k-mesh): 61 s on 4 vCPUs (AMD EPYC).", "r²SCAN single point with Berry-phase polarisation, 4 runs (8 atoms, 8×8×8 k-mesh): 40 to 71 s each on 16 vCPUs, summing to 3.9 min.", "Together these used 86 vCPU-minutes."]}}